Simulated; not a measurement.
{"formula": "Ag3PdF8", "space_group": "R-3m", "property": "magnetic moments under pressure", "method": {"name": "r²SCAN, from cells of slightly less and more volume with the shape and atoms relaxed, at 0 K", "program": "dft", "known_error": "In our tests of r²SCAN on three strongly magnetic metals, the net moment's fall with pressure was within 12% of the measured one in two of them, but three times too small in YFe₂, and in 29 crystals whose d ln m/d ln V was 1 or more, another meta-GGA found no magnetic order in half, and typically differed by a factor of two in the rest."}, "notes": ["The remaining notes are on the crystal's structure and ground state.", "Without a U, r²SCAN can turn an insulating oxide or halide with moments into a metal.", "r²SCAN can give a metal moments that are too large, or that the real one lacks, and can choose the wrong order."], "caution": "The crystal's structure or ground state is in some doubt; see the notes after the results.", "values": {"log_moment_slope_with_log_volume": -0.55, "hydrostatic_bulk_modulus_GPa": 69.4}, "structure": {"cell": {"a": 7.495, "c": 10.135}, "sites": [["Ag", "9d", 0.5, 0, 0.5], ["Pd", "3b", 0, 0, 0.5], ["F", "6c", 0, 0, 0.1514], ["F", "18h", 0.1248, 0.8752, 0.6056]], "relaxed_in": "r²SCAN", "starting_structure": "a guess, made by putting other elements into another crystal's structure, and relaxing or resizing it with learned potentials"}, "ground_state": {"method": "r²SCAN", "program": "dft", "energy_above_hull_meV_per_atom": 0, "magnetic_order": "ferromagnetic", "kind_of_order_is_decided_in_this_method": false}, "notes_on_the_results": {"notes": ["With 2% less and more volume (steps of 0.02 in ln V), and the shape and atoms relaxed, in the same magnetic order, the pressure changes by +1.49 and −1.29 GPa, which is a bulk modulus of 69.4 GPa. Each 1% of volume changes a by 0.25% and c by 0.50%.", "The integral of the spin density's size, which is 0.09 μB per atom, changes by +1.20% when squeezed and by −1.01% when stretched, so d ln m/d ln V is −0.55. The net moment doesn't change.", "The remaining notes are on the crystal's structure and ground state.", "The magnetic order is undecided, since the lowest states are too close to rank with confidence.", "The ground state's Fermi level lies about 0.3 eV below a gap of about 0.6 eV, with 1 hole between them for every 12 atoms."]}, "run_times": {"this_property": ["r²SCAN relaxation in a fixed cell, 5 runs (12 atoms, 9×9×9 k-mesh, spin-polarised): from 16 s (2 steps) to 36 s (4 steps) on 16 vCPUs (AMD EPYC), summing to 2.1 min."]}}